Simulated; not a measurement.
{"formula": "Ti2Pt2InSb", "space_group": "I-42d", "property": "relaxed structure and formation energy", "method": {"name": "r²SCAN", "program": "dft", "known_error": "On alloys and other crystals with few anions or none in our tests, it missed measured formation enthalpies by 0.05 eV per atom and volumes by 1.5% on average. Its competing phases and elements may have used one too. Put on one zero, their energies agreed within 0.13 meV per atom in nine of ten, but about one magnetic run in fifty ended in another state."}, "notes": ["A learned potential took the relaxation's first steps, and DFT finished it. No distortion of lower symmetry was looked for, except any that an order of spins or orbitals brings, so the crystal may be unstable against one.", "The values with spin–orbit coupling rest on a further run, with no atom moved. All the others leave it out.", "The hull is built from a list of measured and predicted phases of these elements, in the same method. Most of those were relaxed by a learned potential and then loosely by DFT, which in a few left the potential's cell as it was.", "In our tests the cohesive energies of 22 transition metals missed by 0.4 eV per atom on average, and a compound carries its elements' errors in proportion.", "Our list of phases has no other structure of this formula, so none was compared.", "In an intermetallic compound, boride, carbide or silicide of a transition metal, the gap in r²SCAN can be too wide as well as too narrow.", "With spin–orbit coupling a gap in r²SCAN is usually too narrow, so it needn't be nearer the real one than the gap without."], "structure": {"cell": {"a": 6.185, "c": 12.414}, "sites": [["Ti", "8c", 0, 0, 0.245], ["Pt", "8d", 0.2559, 0.25, 0.125], ["In", "4a", 0, 0, 0], ["Sb", "4b", 0, 0, 0.5]], "relaxed_in": "r²SCAN", "before_relaxation": {"source": "a calculated one from the Open Quantum Materials Database", "space_group": "I-42d", "cell": {"a": 6.208, "c": 12.463}, "sites": [["Ti", "8c", 0, 0, 0.2452], ["Pt", "8d", 0.2561, 0.25, 0.125], ["In", "4a", 0, 0, 0], ["Sb", "4b", 0, 0, 0.5]]}}, "values": {"formation_energy_eV_per_atom": -0.889, "energy_above_hull_meV_per_atom": 0, "cohesive_energy_eV_per_atom": 5.17, "band_gap_eV": 0.92, "gap_is_direct": true, "least_direct_gap_eV": 0.92, "density_g_per_cm3": 10.1, "volume_Å3_per_atom": 19.79, "magnetic_order": "none", "formation_energy_with_spin_orbit_eV_per_atom": -0.884, "band_gap_with_spin_orbit_eV": 0.82, "least_direct_gap_with_spin_orbit_eV": 0.82, "dimensions_of_bonding": 3, "is_polar": false, "nearest_neighbours_Å": {"Pt–Sb": 2.66, "Ti–Pt": 2.67, "Pt–In": 2.7}, "neighbours": {"Ti": "4 Pt (2 at 2.67 and 2 at 2.70 Å), 3 In (1 at 3.04 and 2 at 3.09 Å) and 3 Sb (2 at 3.09 and 1 at 3.17 Å)", "Pt": "2 Sb at 2.66 Å, 4 Ti (2 at 2.67 and 2 at 2.70 Å) and 2 In at 2.70 Å", "In": "4 Pt at 2.70 Å and 6 Ti (2 at 3.04 and 4 at 3.09 Å)", "Sb": "4 Pt at 2.66 Å and 6 Ti (4 at 3.09 and 2 at 3.17 Å)"}, "lowest_mixture_of_other_formulas": [{"formula": "Ti2Pt2In", "space_group": "P4_2/mnm", "share_of_atoms": 0.482, "formation_energy_eV_per_atom": -0.87, "structure_is_by_analogy": true}, {"formula": "Ti3Pt4Sb4", "space_group": "I-42m", "share_of_atoms": 0.289, "formation_energy_eV_per_atom": -0.875, "structure_is_from": "OQMD"}, {"formula": "TiSb", "space_group": "P6_3/mmc", "share_of_atoms": 0.123, "formation_energy_eV_per_atom": -0.567, "structure_is_from": "the Materials Project"}, {"formula": "PtIn2", "space_group": "Fm-3m", "share_of_atoms": 0.105, "formation_energy_eV_per_atom": -0.608, "structure_is_from": "the Materials Project"}], "energy_above_that_mixture_meV_per_atom": -83}, "notes_on_the_results": {"notes": ["The formation energy is relative to ω-Ti (lower in r²SCAN than its usual form), fcc Pt, tetragonal In and rhombohedral Sb.", "The relaxed crystal is itself among the listed phases, one from OQMD.", "No moments survive from a start with parallel spins.", "The band gap is direct, at Γ."]}, "run_times": {"relaxation_and_ground_state": ["The learned potential PET-MAD, first guess at the structure, which DFT may not use (12 atoms): 11 s on 4 vCPUs (Intel Xeon).", "r²SCAN single point, 4 runs (12 atoms): from 11 s (75 k-points) to 21 s (6×6×6 k-mesh) on 4 vCPUs (AMD EPYC), summing to 67 s.", "r²SCAN relaxation (12 atoms, 75 k-points, 7 steps): 31 s on 4 vCPUs (AMD EPYC).", "r²SCAN single point with band energies, 4 runs (12 atoms, 5×5×5 k-mesh): from 19 s (bands at 11 k-points) to 42 s (bands at 61 k-points) on 4 vCPUs (AMD EPYC), summing to 1.7 min.", "r²SCAN+SOC single point with band energies, 2 runs (12 atoms, 75 k-points): 14 s (bands at 8 k-points) and 47 s (with a search for the band edges over many further k-points) on 16 vCPUs.", "Together these used 30 vCPU-minutes."]}}